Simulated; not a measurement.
{"formula": "Na2HgMnCl6", "space_group": "P2_1/c", "property": "electric field gradients and quadrupole couplings", "method": {"name": "r²SCAN+U (U = 1.7 eV on Mn)", "program": "dft", "known_error": "These runs use the DFT code's usual PAW data, as the ground state did."}, "notes": ["The gradients are for atoms at rest. Vzz is the tensor's principal value of largest size. A coupling is the size of eQVzz/h, for the isotope's tabulated quadrupole moment Q (Stone, IAEA, INDC(NDS)-0833, 2021). A site's number counts its element's sites in the structure's order.", "Spin–orbit coupling is left out, which can move the gradients at and beside Hg. In our tests it moved some heavy elements' by next to nothing, and Bi's in Bi₂Se₃ by over half.", "We haven't compared a gradient at Hg with measurement, so the known error doesn't cover it.", "The gradients are those of the magnetic state, whose order, uneven filling of the orbitals or slight distortion can give a site a gradient or an asymmetry that the structure's symmetry forbids. Where it makes a site's atoms differ, the largest is given. An NQR line leaves out the hyperfine field of that order, which would split it.", "The remaining notes are on the crystal's structure and ground state.", "In our tests on five chlorides and bromides, the gap in r²SCAN with a U was up to 1.5 eV too narrow.", "r²SCAN+U can choose the wrong magnetic order, or give one to a crystal that really has none."], "caution": "Some of these results are doubtful; see the notes after them.", "values": {"sites": {"Na": {"Vzz_1e21_V_per_m2": 0.5, "asymmetry": 0.99, "isotope": "23Na", "quadrupole_coupling_size_MHz": 1.26, "highest_NQR_line_MHz": 0.724}, "Hg": {"Vzz_1e21_V_per_m2": -6.22, "asymmetry": 0.89, "Vzz_axis": "towards a neighbouring Cl", "isotope": "201Hg", "quadrupole_coupling_size_MHz": 58.2, "highest_NQR_line_MHz": 32.7}, "Mn": {"Vzz_1e21_V_per_m2": 1.27, "asymmetry": 0.87, "isotope": "55Mn", "quadrupole_coupling_size_MHz": 10.1, "highest_NQR_line_MHz": 2.73}, "Cl1": {"Vzz_1e21_V_per_m2": 10.6, "asymmetry": 0.26, "isotope": "35Cl", "quadrupole_coupling_size_MHz": 20.9, "highest_NQR_line_MHz": 10.6}, "Cl2": {"Vzz_1e21_V_per_m2": 11.3, "asymmetry": 0.27, "isotope": "35Cl", "quadrupole_coupling_size_MHz": 22.3, "highest_NQR_line_MHz": 11.3}, "Cl3": {"Vzz_1e21_V_per_m2": 9.22, "asymmetry": 0.35, "isotope": "35Cl", "quadrupole_coupling_size_MHz": 18.2, "highest_NQR_line_MHz": 9.3}}}, "structure": {"cell": {"a": 6.617, "b": 7.105, "c": 11.836, "beta": 123.63}, "sites": [["Na", "4e", 0.2163, 0.0913, 0.7492], ["Hg", "2a", 0, 0, 0], ["Mn", "2d", 0.5, 0, 0.5], ["Cl", "4e", 0.1224, 0.1798, 0.4327], ["Cl", "4e", 0.2549, 0.6923, 0.4297], ["Cl", "4e", 0.3976, 0.0475, 0.2597]], "relaxed_in": "r²SCAN+U (U = 1.7 eV on Mn)", "starting_structure": "a calculated one from the Alexandria database"}, "ground_state": {"method": "r²SCAN+U", "program": "dft", "energy_above_hull_meV_per_atom": 32, "magnetic_order": "antiferromagnetic"}, "notes_on_the_results": {"notes": ["Where the asymmetry is near 1, Vzz's sign and axis say little."]}, "run_times": {"this_property": ["r²SCAN+U single point with electric field gradients (40 atoms, 48 k-points, spin-polarised): 2.7 min on 16 vCPUs (Intel Xeon)."]}}